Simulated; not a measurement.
{"formula": "Rb3Zr2P5S18", "space_group": "Cc", "property": "Bader charges", "method": {"name": "r²SCAN+rVV10, with Bader's analysis of the density", "program": "our DFT code", "known_error": "In our tests on over 100 crystals, our DFT code's and VASP's mean charges of an element differed by 0.01 e in the median, and by about 0.3 e at most, in perchlorates, where our DFT code's match a calculation with all the electrons."}, "notes": ["Sites are numbered by element in the order of the structure's list, and are given only where an element's atoms differ by 0.05 e or more.", "A Bader charge is not an oxidation state: in a salt it's usually smaller, and in an alloy it also counts how the atoms share the space.", "Our own script averages the atoms' charges, and gives any maximum of the density on a bond between two like atoms of a non-metal or metalloid to those atoms.", "The remaining notes are on the crystal's structure and ground state.", "The gap in r²SCAN+rVV10 is typically 20 to 30% too narrow, by our tests."], "structure": {"cell": {"a": 9.371, "b": 9.674, "c": 33.649, "beta": 95.98}, "sites": [["Rb", "4a", 0, 0.1003, 0], ["Rb", "4a", 0.0302, 0.4215, 0.2056], ["Rb", "4a", 0.4466, 0.1067, 0.8887], ["Zr", "4a", 0.0959, 0.058, 0.7896], ["Zr", "4a", 0.4772, 0.2992, 0.0973], ["P", "4a", 0.0636, 0.2144, 0.8757], ["P", "4a", 0.0677, 0.1305, 0.6931], ["P", "4a", 0.1029, 0.2729, 0.5113], ["P", "4a", 0.1797, 0.4666, 0.0786], ["P", "4a", 0.2709, 0.2265, 0.3088], ["S", "4a", 0.0542, 0.2176, 0.3027], ["S", "4a", 0.0715, 0.0082, 0.8655], ["S", "4a", 0.1394, 0.2899, 0.9278], ["S", "4a", 0.1509, 0.2931, 0.8277], ["S", "4a", 0.1446, 0.5077, 0.0161], ["S", "4a", 0.163, 0.2215, 0.4589], ["S", "4a", 0.1802, 0.2382, 0.7386], ["S", "4a", 0.1867, 0.2595, 0.0848], ["S", "4a", 0.1869, 0.1031, 0.6463], ["S", "4a", 0.2061, 0.1711, 0.5587], ["S", "4a", 0.3247, 0.3925, 0.277], ["S", "4a", 0.3357, 0.2397, 0.371], ["S", "4a", 0.3507, 0.0434, 0.2903], ["S", "4a", 0.3761, 0.4535, 0.5978], ["S", "4a", 0.3906, 0.2639, 0.1697], ["S", "4a", 0.3947, 0.2479, 0.0216], ["S", "4a", 0.5209, 0.4481, 0.7192], ["S", "4a", 0.5183, 0.0367, 0.1089]], "relaxed_in": "r²SCAN+rVV10", "starting_structure": "a measured one from the Crystallography Open Database"}, "values": {"mean_charges_e": {"Rb": 0.87, "Zr": 2.17, "P": 1.64, "S": -0.84}, "charges_of_unlike_sites_e": {"P1": 1.72, "P2": 1.64, "P3": 1.72, "P4": 1.57, "P5": 1.55, "S1": -0.85, "S2": -0.85, "S3": -1.01, "S4": -0.85, "S5": -0.62, "S6": -1.01, "S7": -0.87, "S8": -0.85, "S9": -0.85, "S10": -0.85, "S11": -0.84, "S12": -0.62, "S13": -0.85, "S14": -0.81, "S15": -0.85, "S16": -0.85, "S17": -0.84, "S18": -0.87}, "mean_basin_volumes_Å3": {"Rb": 30.5, "Zr": 12.4, "P": 10.0, "S": 31.5}}, "ground_state": {"method": "r²SCAN+rVV10", "program": "our DFT code", "energy_above_hull_meV_per_atom": 0, "magnetic_order": "none"}, "notes_on_the_results": {"notes": ["The basins leave out 3% of the cell, where the density is under 0.001 electrons per bohr³."]}, "run_times": {"this_property": ["Our DFT code, r²SCAN+rVV10 single point with Bader charges (56 atoms, 32 k-points): 73 s on 16 vCPUs (AMD EPYC)."]}}